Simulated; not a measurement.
{"formula": "Pd8Pt2Sb", "space_group": "C2/m", "property": "Mössbauer parameters", "of": {"nucleus": "121Sb"}, "method": {"name": "r²SCAN", "program": "dft", "known_error": "In our tests its isomer shifts missed 16 measured ones by 0.5 mm/s on average, and its quadrupole couplings missed 83 measured ones of various elements, three of them Sb's, by 10% in the median."}, "notes": ["The parameters are for atoms at rest. Velocities are for the γ ray of 37.13 keV. The coupling is eQVzz, for the ground level's tabulated quadrupole moment Q of −543 mb (Stone, IAEA, INDC(NDS)-0833, 2021).", "The isomer shift is against InSb, from the density at the nucleus by a straight line that is fitted to the measured shifts of 16 sites. In our tests that line put InSb itself at +0.47 mm/s, and not at zero. How well it ranks similar crystals hasn't been tested.", "Spin–orbit coupling is left out, which can move the gradients at and beside Pt and Sb. In our tests it moved some heavy elements' by next to nothing, and Bi's in Bi₂Se₃ by over half."], "caution": "Some of these results are doubtful; see the notes after them.", "structure": {"cell": {"a": 14.234, "b": 3.981, "c": 6.149, "beta": 104.15}, "sites": [["Pd", "4i", 0.0911, 0, 0.4521], ["Pd", "4i", 0.1823, 0, 0.9074], ["Pd", "4i", 0.363, 0, 0.8189], ["Pd", "4i", 0.4541, 0, 0.2727], ["Pt", "4i", 0.2736, 0, 0.3669], ["Sb", "2a", 0, 0, 0]], "relaxed_in": "r²SCAN", "starting_structure": "a guess, made by putting other elements into another crystal's structure, and relaxing or resizing it with learned potentials"}, "values": {"sites": {"Sb": {"isomer_shift_mm_per_s": 1.91, "quadrupole_coupling_mm_per_s": 0.86, "Vzz_1e21_V_per_m2": -1.96, "asymmetry": 0.78, "Vzz_axis": "at 14° to its shortest bond (to Pd)"}}}, "ground_state": {"method": "r²SCAN", "program": "dft", "energy_above_hull_meV_per_atom": 7, "magnetic_order": "none"}, "notes_on_the_results": {"notes": ["At Sb, a coarser mesh of k-points changes the quadrupole coupling by 0.06 mm/s.", "By Löwdin's projections, Sb's valence shell holds 1.52 s and 3.12 p electrons, of which the p orbital along the axis of Vzz holds 1.05 electrons, and the two across it 1.03 each on average. These counts move charge from anions to cations, so they compare only between sites with like neighbours, and to about 0.03 electron. In our tests an imbalance of under 0.2 electron followed the gradient poorly. In a few test crystals an s electron was worth about −19 mm/s of shift, and a p electron +1."]}, "run_times": {"this_property": ["r²SCAN single point with electric field gradients, 2 runs (11 atoms): 12 s (600 k-points) and 35 s (1,280 k-points) on 16 vCPUs (AMD EPYC).", "r²SCAN single point (11 atoms, 600 k-points): 26 s on 16 vCPUs (AMD EPYC).", "Together these used 19 vCPU-minutes."]}}